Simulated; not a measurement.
{"step": "Ti(N(CH3)2)(NH)* → Ti(HN(CH3)2)N*", "face": "TiN(100)", "about": "Part of a network of reactions for the thermal atomic layer deposition of TiN on itself. The slab was cut from the crystal at rev-vdW-DF2's lattice (a = 4.230 Å), and is 6.4 Å thick, with its lowest 50% of atoms held and N and Ti outermost. In rev-vdW-DF2 it had the lowest surface energy of 6 endings with the film's own formula, of 6 low-index faces that aren't polar, each in its smallest cell. In rev-vdW-DF2's tests of this slab with Cl, CO and an adatom, a finer k-mesh than the energies' moved an energy of adsorption by up to 0.03 eV (1.4%), a wider cell (where the site was the same) by 0.010 eV (0.5%), and more held layers by 0.12 eV (6.2%), where the percentages are of those energies' mean size. Its low work function can bring the program's warning of density in the vacuum, but 7.5 Å more vacuum moved the energies of NH₃, NH₂ and Br by under 0.001 eV (0.1% of their binding). Vibrations are taken on a rigid slab, so by the reduced mass the stretch of a bond to one of its N, other than H's, can be a quarter or more too low.", "method": "Plane-wave PAW DFT in our DFT code. rev-vdW-DF2 made the structures and vibrations, from starts that learned potentials proposed, and r²SCAN+rVV10, optB88-vdW and RPBE are single points on those structures. optB88-vdW is close kin to rev-vdW-DF2, so their agreement shows little, and RPBE has no dispersion, so it binds large fragments too weakly. A star marks what is adsorbed. Each fragment is alone in its cell on a clean face, where a film that grows is crowded and rough. Energies are electronic, with no zero-point energy unless they say so. The slab is Ti48N48, with its lowest 48 atoms held, in a cell of 1.07 nm² by 25 Å, with a dipole correction. Its k-mesh is 2×2 shifted for structures and 3×3 for energies, which are extrapolated from a Gaussian smearing of 0.2 eV. Each energy had a search for lower electronic states. rev-vdW-DF2's also tested for a magnet, and the other methods have spin only where it found one. Wavenumbers are with the slab held still, so by the reduced mass the stretch of a bond to one of its atoms is too low, by up to about half where that atom is much the lighter. Reactants and products are each at their lowest found, and apart, from runs that aren't among those timed here. Atoms count as bonded within 1.22 times the sum of their covalent radii plus 0.1 Å, and hollows of different stacking aren't told apart.", "search": "The learned potential PET-MAD began 18 scans and 40 guesses with the bonds half made, and refined the lowest, which it also tried at 24 other places. Another learned potential climbed from 32 copies of the lowest tops. DFT tried 3 of the lowest paths, and a lower one may exist. Moves between sites and conformers are taken to be faster than the step. One calculator jumped between all these structures, which is the likely cause of any warning on its trajectory's energy.", "known_errors": ["Against 15 barriers of small molecules on Ru, Rh, Ir and NiAl, derived from measurements (three are those of functionals that match molecular beams, one of them RPBE), the mean absolute error was 0.41 eV (46% of the mean size) in rev-vdW-DF2, 0.50 (55%) in r²SCAN+rVV10, 0.35 (39%) in optB88-vdW and 0.16 (18%) in RPBE. On average rev-vdW-DF2 put the 7 from the gas 0.56 eV (77%) too low, the 5 splittings on the surface 0.29 eV (31%) too low and the 3 recombinations 0.28 eV (22%) too high. In rev-vdW-DF2, 29 differences between them of over 0.2 eV (0.87 on average) were 58% off, and 86% had the right sign. So rev-vdW-DF2 missed our pass mark (0.2 eV and 25%, with differences under 50% off and 85% right in sign). RPBE met it. Trends between faces are barely tested. No measured case had a halogen, a precursor or a large ligand, or was on Mo or a silicide.", "In all 26 whole reactions that were checked against tabulated enthalpies (of metal halides, carbonyls and RuO₄), all four methods put the way from the gaseous precursor to the film too far uphill, by a mean 1.6 to 1.9 eV a molecule (47% to 57% of the mean size). Their spread doesn't show this error, and how it's shared among the steps is unknown.", "A random 162 steps were searched again on PET-MAD alone, about three times as hard and from another seed. In rev-vdW-DF2 its top was over 0.1 eV lower (about 14% of a typical barrier) in 24, and that much higher in 11. Only 10 of the lower ones were converged saddles that lead to the products, and those were at most 0.5 eV lower.", "As a test of the program alone, VASP made r²SCAN+rVV10 single points on the same structures for 1099 steps of smaller fragments without spin. Its barriers differed from our DFT code's by a mean 0.004 eV (0.6% of their mean size), and by at most 0.03."], "outcome": "The top is a saddle that was converged on DFT's forces, with a negative curvature along its mode. DFT relaxations from its two sides gave the structures before and after it. Those could stop at 0.05 eV/Å, so either may be a shelf and no true minimum.", "top_above_the_reactants_eV": {"rev-vdW-DF2": 2.05, "r²SCAN+rVV10": 2.24, "optB88-vdW": 2.14, "RPBE": 1.59, "range": "0.65 eV, 32% of their mean size (0.19 eV without RPBE)"}, "reaction_energy_eV": {"rev-vdW-DF2": 1.18, "r²SCAN+rVV10": 1.35, "optB88-vdW": 1.21, "RPBE": 0.73, "range": "0.62 eV, 55% of their mean size (0.17 eV without RPBE)", "signs": "agree"}, "rates": {"about": "By transition-state theory, at kT/h over the highest in free energy of the top and the two sides, with no tunnelling, diffusion or count of equivalent paths. Where two fragments meet, a constant is per site, and is to be multiplied by both coverages. The adsorbate's atoms vibrate harmonically on a rigid slab, with imaginary modes and those under 50 cm⁻¹ raised to that, which understates the entropy of what is loosely bound.", "°C": [200, 300, 400], "forward": {"rev-vdW-DF2_zero_point_change_to_the_top_eV": -0.08, "rev-vdW-DF2_prefactor_over_the_top_at_300_°C_per_s": "2.5e+13", "log10_rate_constant_per_s": {"rev-vdW-DF2": [-7.6, -3.9, -1.3], "r²SCAN+rVV10": [-9.6, -5.5, -2.7], "optB88-vdW": [-8.5, -4.7, -2.0], "RPBE": [-2.7, 0.1, 2.1], "range": [6.9, 5.6, 4.8], "range_without_RPBE": [2.0, 1.6, 1.4]}}, "backward": {"rev-vdW-DF2_zero_point_change_to_the_top_eV": -0.18, "rev-vdW-DF2_prefactor_over_the_top_at_300_°C_per_s": "6.5e+12", "log10_rate_constant_per_s": {"rev-vdW-DF2": [5.5, 6.8, 7.7], "r²SCAN+rVV10": [5.2, 6.6, 7.6], "optB88-vdW": [4.9, 6.3, 7.3], "RPBE": [5.5, 6.8, 7.8], "range": [0.6, 0.5, 0.5], "range_without_RPBE": [0.6, 0.5, 0.4]}}}, "in_rev-vdW-DF2": {"apart": {"Ti(N(CH3)2)(NH)*": "Ti to 1 N and 4 Ti; N to 1 Ti (×2)", "Ti(HN(CH3)2)N*": "Ti to 1 N and 4 Ti; N to 1 Ti"}, "along_the_path": {"before": {"eV_against_the_top_on_the_structures_mesh": -2.02, "parting_N11–H12_Å": 1.02, "forming_N6–H12_Å": 4.57, "bonded": "Ti to 1 N and 4 Ti; N to 1 Ti (×2)"}, "top": {"eV_against_the_top_on_the_structures_mesh": 0.0, "parting_N11–H12_Å": 1.33, "forming_N6–H12_Å": 1.4, "bonded": "Ti to 1 N and 4 Ti; N to 1 Ti"}, "after": {"eV_against_the_top_on_the_structures_mesh": -0.85, "parting_N11–H12_Å": 3.2, "forming_N6–H12_Å": 1.03, "bonded": "Ti to 1 N and 4 Ti; N to 1 Ti"}}, "at_the_top": {"bonds_to_the_slab_Å": {"Ti1–N(s)": [1.95], "Ti1–Ti(s)": [2.77, 2.95, 3.1, 3.11], "N11–Ti(s)": [1.92]}, "own_bonds_Å": {"Ti1–N6": 2.09, "C2–N6": 1.46, "N6–C7": 1.45, "Ti1–N11": 1.81, "Ti1–H12": 1.86, "N11–H12": 1.33}, "bader_charge_e": -0.12, "bader_charges_e": {"Ti1": 1.27, "C2": 0.33, "N6": -1.14, "C7": 0.35, "N11": -1.26}, "work_function_eV": {"clean": 3.17, "with_it": 3.33}, "d_band_centre_of_the_bonded_atoms_when_clean_eV": 0.79, "largest_move_of_a_slab_atom_Å": 0.32, "wavenumbers_cm-1": "1497i 47 63 74 102 130 158 187 222 239 243 306 336 492 621 725 922 1029 1055 1117 1118 1221 1253 1388 1412 1420 1430 1445 1461 1739 2857 2865 2898 2915 2950 2975", "structure_Å": "Ti1 0.00 0.00 1.97; C2 0.26 -0.22 4.97; H3 -0.63 -0.54 5.55; H4 1.14 -0.31 5.64; H5 0.14 0.84 4.73; N6 0.43 -1.01 3.76; C7 0.65 -2.42 4.02; H8 1.53 -2.58 4.68; H9 0.83 -2.95 3.07; H10 -0.22 -2.88 4.51; N11 1.75 0.43 2.05; H12 1.47 -0.40 3.05; Ti(s) 0.31 -2.08 -0.10; Ti(s) -0.56 2.23 -0.10; Ti(s) 2.03 0.51 0.16; Ti(s) -2.27 -0.34 -0.13; N(s) -0.12 0.08 0.03"}}, "run_times": ["a search for a fragment's poses with the learned potential PET-MAD (108 atoms): 727 s on 16 vCPUs (Intel Xeon).", "a search for a step's saddles with the learned potential PET-MAD (108 atoms): 839 s on 16 vCPUs (Intel Xeon).", "rev-vdW-DF2 search for a saddle and its ends in our DFT code, with the learned potential PET-MAD choosing the steps, 2 runs (108 atoms): 908 to 2,125 s each on 16 vCPUs (AMD EPYC).", "rev-vdW-DF2 relaxation of a slab in our DFT code (96 atoms): 72 s on 16 vCPUs (Intel Xeon).", "rev-vdW-DF2 single point on a slab in our DFT code, with a search for lower electronic states, 2 runs (96 atoms): 53 to 339 s each on 16 vCPUs (AMD EPYC, Intel Xeon).", "r²SCAN+rVV10 single point on a slab in our DFT code, with a search for lower electronic states, 2 runs (96 to 108 atoms): 141 to 357 s each on 16 vCPUs (AMD EPYC, Intel Xeon).", "optB88-vdW single point on a slab in our DFT code, with a search for lower electronic states, 2 runs (96 to 108 atoms): 53 to 105 s each on 16 vCPUs (AMD EPYC, Intel Xeon).", "RPBE single point on a slab in our DFT code, with a search for lower electronic states, 2 runs (96 to 108 atoms): 125 to 207 s each on 16 vCPUs (Intel Xeon).", "searches for saddles and their ends with a learned potential, and not DFT (108 atoms): 29 s on one shared H100.", "rev-vdW-DF2 single point on a slab in our DFT code, with a search for lower electronic states (108 atoms): 266 s on 32 vCPUs (Intel Xeon).", "rev-vdW-DF2 force constants of an adsorbate by finite differences in our DFT code, 2 runs (108 atoms): 885 to 1,763 s each on 16 vCPUs (AMD EPYC, Intel Xeon)."]}